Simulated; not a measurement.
{"formula": "Mg3Zn3As4", "space_group": "Cm", "property": "elastic stiffness", "method": {"name": "r²SCAN, from the stresses under strains of about 1% with the atoms relaxed, at 0 K", "program": "dft", "known_error": "In our tests of r²SCAN on semiconductors and insulators without moments, the bulk modulus was typically 6% from the measured one (167 crystals), and the shear modulus 4%, mostly too high (57)."}, "notes": ["The constants are the independent ones, in Voigt's notation, with x along a and y in the plane of a and b.", "The first three moduli are a polycrystal's, as Hill's means of Reuss's and Voigt's bounds, and they give the sound speeds and the Debye temperature. The hydrostatic bulk modulus is a single crystal's, in the limit of zero pressure. The minimum conductivity is Cahill's estimate of what vibrations alone would carry in the same solid fully disordered, at high temperature, and isn't the crystal's.", "An elastically stable crystal can still have unstable vibrations."], "structure": {"cell": {"a": 14.36, "b": 4.204, "c": 7.336, "beta": 99.7}, "sites": [["Mg", "2a", 0, 0, 0], ["Mg", "2a", 0.1414, 0, 0.3917], ["Mg", "2a", 0.4977, 0, 0.5275], ["Zn", "2a", 0.3528, 0, 0.1363], ["Zn", "2a", 0.6594, 0, 0.8981], ["Zn", "2a", 0.848, 0, 0.6285], ["As", "2a", 0.1819, 0, 0.0656], ["As", "2a", 0.4167, 0, 0.8217], ["As", "2a", 0.6788, 0, 0.5797], ["As", "2a", 0.9277, 0, 0.3213]], "relaxed_in": "r²SCAN", "starting_structure": "a calculated one from the Alexandria database"}, "values": {"bulk_modulus_GPa": 57.2, "shear_modulus_GPa": 29.9, "young_modulus_GPa": 76.3, "poisson_ratio": 0.28, "elastically_stable": true, "elastic_constants_GPa": {"C11": 94.6, "C12": 25.6, "C13": 30.7, "C22": 112, "C23": 48.6, "C33": 103, "C44": 34.3, "C55": 31.8, "C66": 23.3, "C15": 2.5, "C25": 5.2, "C35": -11.6, "C46": 8.3}, "density_g_per_cm3": 4.33, "hydrostatic_bulk_modulus_GPa": 56.6, "bulk_modulus_bounds_GPa": [56.6, 57.8], "shear_modulus_bounds_GPa": [28.2, 31.6], "universal_anisotropy_index": 0.62, "bulk_over_shear_modulus": 1.91, "young_moduli_along_x_y_z_GPa": [83.4, 84.4, 71.7], "linear_compressibilities_along_x_y_z_per_TPa": [7.55, 4.95, 5.15], "longitudinal_sound_speed_km_per_s": 4.74, "transverse_sound_speed_km_per_s": 2.63, "mean_sound_speed_km_per_s": 2.93, "debye_temperature_K": 312, "minimum_lattice_thermal_conductivity_W_per_m_K": 0.71}, "ground_state": {"method": "r²SCAN", "program": "dft", "energy_above_hull_meV_per_atom": 69, "magnetic_order": "none"}, "notes_on_the_results": {"notes": ["The remaining notes are on the crystal's structure and ground state.", "At its size, the gap in r²SCAN is typically 20 to 40% too narrow, by our tests, and can be under half the real one."]}, "run_times": {"this_property": ["r²SCAN relaxation in a fixed cell for the elastic constants, 9 runs (10 atoms, 240 k-points): from 31 s (5 steps) to 87 s (4 steps) on 16 vCPUs, summing to 8.1 min.", "r²SCAN single point for the elastic constants (10 atoms, 240 k-points): 53 s on 4 vCPUs (Intel Xeon).", "Together these used 2.2 vCPU-hours."]}}